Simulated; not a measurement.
{"formula": "Sr3Cu2Ga7", "space_group": "R-3m", "property": "optical response and colour of a metal", "method": {"name": "r²SCAN", "program": "dft", "known_error": "In our tests on 21 metals, its reflectance near 633 nm missed the measured one by 4 percentage points in the median, but by 19 to 28 in copper, TiN and AuAl₂, and in an earlier test by 38 in VN."}, "notes": ["The spectrum is that of independent particles, without local fields or spin–orbit coupling. The free electrons' damping isn't calculated, but taken as 0.1 eV. The transitions between bands are smeared by 0.1 eV, and their lifetimes, which would smooth peaks and dips, are left out.", "A reflectance is a flat surface's at normal incidence, and the colour is that of its mirror reflection in daylight. They and ε are means over polarisations. The film is free-standing and has that mean ε, and the sunlight is AM1.5G. The sphere is far smaller than the wavelength, and a value for a range is a mean over photon energy.", "The lowest plasmon is taken as the first energy at which ε₁ rises through zero with an ε₂ under 2, or under 5 if that zero is sharp. The strongest peak of energy loss can lie far higher. Over 8 eV ε₁ often grazes zero, so the plasmon can be many eV wide, and another zero could have counted. Its energy hasn't been tested against measurement."], "structure": {"cell": {"a": 5.661, "c": 26.089}, "sites": [["Sr", "3a", 0, 0, 0], ["Sr", "6c", 0, 0, 0.1425], ["Cu", "6c", 0, 0, 0.3369], ["Ga", "3b", 0, 0, 0.5], ["Ga", "18h", 0.1625, 0.8375, 0.2575]], "relaxed_in": "r²SCAN", "starting_structure": "a calculated one from the Alexandria database"}, "values": {"unscreened_plasma_energy_of_free_electrons_eV": 5.19, "least_unscreened_plasma_energy_over_polarisations_eV": 4.47, "polarisation_of_plasmon_and_onset": "across c", "lowest_plasmon_eV": 12.76, "interband_onset_eV": null, "reflectance_percent": {"450 nm": 59, "550 nm": 65, "633 nm": 66, "650 nm": 67}, "permittivity_at_633_nm": {"ε1": -11, "ε2": 18}, "interband_ε2": {"0.5 eV": 88, "0.75 eV": 51, "1 eV": 44, "1.25 eV": 32, "1.5 eV": 29, "2 eV": 18, "3 eV": 11, "5 eV": 5.8}, "plasmonic_quality_−ε1/ε2_at_633_nm": 0.61, "colour_CIELAB": {"L*": 84, "a*": -1, "b*": 5, "C*": 5}, "sunlight_absorbed_by_an_opaque_piece_percent": 31, "daylight_through_a_10_nm_film_percent": 24, "width_of_hyperbolic_range_eV": 0.0, "absorption_of_a_small_sphere_in_water_um2_per_um3": {"400 to 700 nm": 17, "700 to 1350 nm": 3.9}, "mean_interband_ε2_from_800_to_2500_nm": 45}, "ground_state": {"method": "r²SCAN", "program": "dft", "energy_above_hull_meV_per_atom": 109, "magnetic_order": "none"}, "notes_on_the_results": {"notes": ["The free electrons' plasma energy is 5.19 eV (5.5 across c and 4.5 along c). The plasmon is given for light polarised across c, where the crystal conducts best. With the transitions between bands, the lowest plasmon lies at 12.76 eV, where that polarisation's ε₁ rises through zero and ε₂, with the free electrons' part, is 0.36.", "For light polarised across c, the ε₂ of the transitions between bands is already over 1 at 0.3 eV, the lowest energy that is looked at, so no onset is given. A clear window, in which it stays under 1 just above the plasmon, is looked for only where the plasmon lies under 5 eV.", "At 633 nm, depending on the polarisation, it reflects 64% across c and 70% along c, a contrast of 7 points by the unrounded values.", "The absorption of a small sphere of it in water has no strong, clear peak between 0.5 and 5 eV, but rises to 92 μm² per μm³ by 5 eV. The sphere's plasmon needs ε₁ near −3.5 and a small ε₂."]}, "run_times": {"this_property": ["r²SCAN single point with independent-particle optics (12 atoms, 256 k-points, 167 bands, k·p interpolation between the k-points): 84 s on 4 vCPUs (AMD EPYC)."]}}